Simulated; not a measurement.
{"formula": "BaMgSiS4", "space_group": "P2_1/m", "property": "electric field gradients and quadrupole couplings", "method": {"name": "r²SCAN", "program": "dft", "known_error": "In our tests on 74 crystals, 83 quadrupole couplings of various elements lay typically 10% from the measured ones, and within 25% four times in five, though small ones can be far off."}, "notes": ["The gradients are for atoms at rest. Vzz is the tensor's principal value of largest size. A coupling is the size of eQVzz/h, for the isotope's tabulated quadrupole moment Q (Stone, IAEA, INDC(NDS)-0833, 2021). A site's number counts its element's sites in the structure's order.", "The remaining notes are on the crystal's structure and ground state.", "The gap in r²SCAN is typically 20 to 30% too narrow, by our tests."], "caution": "Some of these results are doubtful; see the notes after them.", "structure": {"cell": {"a": 6.072, "b": 6.831, "c": 8.38, "beta": 106.27}, "sites": [["Ba", "2e", 0.2471, 0.25, 0.067], ["Mg", "2e", 0.1663, 0.25, 0.5163], ["Si", "2e", 0.7777, 0.25, 0.684], ["S", "2e", 0.5357, 0.25, 0.4515], ["S", "2e", 0.6594, 0.25, 0.8971], ["S", "4f", 0.0191, 0.0123, 0.7105]], "relaxed_in": "r²SCAN", "starting_structure": "a calculated one from the Alexandria database"}, "values": {"sites": {"Ba": {"Vzz_1e21_V_per_m2": -4.01, "asymmetry": 0.5, "isotope": "137Ba", "quadrupole_coupling_size_MHz": 22.9, "highest_NQR_line_MHz": 11.9}, "Mg": {"Vzz_1e21_V_per_m2": -1.24, "asymmetry": 0.71, "Vzz_axis": "at 20° to its shortest bond (to S)", "isotope": "25Mg", "quadrupole_coupling_size_MHz": 5.99, "highest_NQR_line_MHz": 1.66}, "Si": {"Vzz_1e21_V_per_m2": -1.55, "asymmetry": 0.82}, "S1": {"Vzz_1e21_V_per_m2": 11.7, "asymmetry": 0.73, "isotope": "33S", "quadrupole_coupling_size_MHz": 19.6, "highest_NQR_line_MHz": 10.7}, "S2": {"Vzz_1e21_V_per_m2": 9.84, "asymmetry": 0.1, "isotope": "33S", "quadrupole_coupling_size_MHz": 16.5, "highest_NQR_line_MHz": 8.27}, "S3": {"Vzz_1e21_V_per_m2": 8.69, "asymmetry": 0.18, "isotope": "33S", "quadrupole_coupling_size_MHz": 14.6, "highest_NQR_line_MHz": 7.33}}}, "ground_state": {"method": "r²SCAN", "program": "dft", "energy_above_hull_meV_per_atom": 78, "magnetic_order": "none"}, "notes_on_the_results": {"notes": ["Where the asymmetry is near 1, Vzz's sign and axis say little."]}, "run_times": {"this_property": ["r²SCAN single point with electric field gradients (14 atoms, 120 k-points): 17 s on 4 vCPUs (AMD EPYC)."]}}